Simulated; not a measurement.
{"formula": "AlICl6", "space_group": "P2_1", "property": "point defect", "of": {"defect": "interstitial Li"}, "method": {"name": "r²SCAN+rVV10 supercell at one k-point, searched from several starting structures in PBEsol, corrected for its size, and set against HSE06's band edges", "program": "VASP 6.6.1, with our DFT code for the band edges and the permittivity, and pydefect 0.10.1 for the correction", "known_error": "This sort of defect wasn't checked systematically, but donors' levels deeper than 0.1 eV were 0.4 eV from measured ones on average, and anion vacancies' 0.6 eV; formation energies were 0.5 eV off for Schottky and Frenkel pairs, nearly all in halides, and a like calculation of neutral oxygen vacancies was 0.8 eV off."}, "notes": ["Charges from +1 to −1 were calculated, in a supercell of 48 atoms whose images lie 9.8 Å apart. There, at one k-point, VASP relaxed six defect structures with PBEsol, and then, with r²SCAN+rVV10, the best at each charge that the defect held. A relaxation stops, often at its first step in the second functional, once it is predicted to gain under 4 meV more in the first or 8 meV in the second, and that gain is counted. One that runs out of steps may have up to 50 meV left. The size correction (after Kumagai and Oba) uses a static permittivity of 4.1 to 7.1 by axis.", "A charge more negative than 0 would be unusual for this defect, and isn't counted. Its last electrons may be trapped on the host's atoms beside it. Whether a charge more negative than +1 is stable isn't known, since that turns on an energy that this method can't give.", "Only a few of its possible places were calculated, so a lower one may have been missed. Only the nearest neighbours are listed, so longer bonds may be left out. HSE06 often makes so wide a gap too narrow, by a few tenths of an eV or, in the widest, by over 2 eV, so levels may lie further from one edge or both than is given, and one just inside the true gap may be missed. The edges' error also passes into the formation energies of charged states, and of those with a shallow or localised carrier.", "The remaining notes are on the crystal's structure and ground state.", "The gap of a halide in r²SCAN+rVV10 is typically 25 to 35% too narrow, by our tests.", "With spin–orbit coupling a gap in r²SCAN+rVV10 is usually too narrow, so it needn't be nearer the real one than the gap without."], "caution": "Some of these results are doubtful; see the notes after them.", "values": {"host_band_gap_eV": 3.42, "stable_charges": [1], "further_charges_may_be_stable": true, "transition_levels": [], "formation_energy_with_fermi_level_at_valence_band_top_eV": {"+1": -0.41}, "formation_energy_with_fermi_level_in_mid_gap_eV": 1.3, "growth_for_these_energies": {"chemical_potentials_from_elements_at_0_K_eV": {"Li": -4.2}, "in_equilibrium_with": ["the phases into which the crystal would decompose, in its place", "I₂ gas at 1000 K and 1 bar", "solid AlCl₃ from the Materials Project", "solid LiAlCl₄ from the Materials Project"]}}, "structure": {"cell": {"a": 6.052, "b": 10.849, "c": 6.981, "beta": 97.88}, "sites": [["Al", "2a", 0.0867, 0, 0.0215], ["I", "2a", 0.4856, 0.3422, 0.3062], ["Cl", "2a", 0.1888, 0.1272, 0.8224], ["Cl", "2a", 0.1932, 0.8138, 0.9521], ["Cl", "2a", 0.1998, 0.04, 0.315], ["Cl", "2a", 0.2005, 0.3868, 0.4915], ["Cl", "2a", 0.2778, 0.4924, 0.0007], ["Cl", "2a", 0.3053, 0.714, 0.4681]], "relaxed_in": "r²SCAN+rVV10", "starting_structure": "a measured one from the Crystallography Open Database"}, "ground_state": {"method": "r²SCAN+rVV10", "program": "our DFT code", "energy_above_hull_meV_per_atom": 9, "magnetic_order": "none"}, "notes_on_the_results": {"notes": ["Aligned by the mean electrostatic potential, HSE06's valence-band top lies 0.61 eV below r²SCAN+rVV10's, and its conduction-band bottom 0.29 eV above r²SCAN+rVV10's, whose gap is 2.52 eV with the supercell's settings. These values leave out spin–orbit coupling, which narrows the ground state's gap by 0.12 eV. Unless it is said below, a deep level stays put while those edges move, so its depth changes by that edge's shift.", "At a charge of +1, it has 4 Cl at 2.38 to 2.43 Å. At a charge of −1, it has 4 Cl at 2.38 to 2.64 Å and 1 I at 2.73 Å, and one I atom has moved 1.5 Å away from it.", "By these energies the crystal can't form from Cl₂ and I₂ at 1000 K and 1 bar (−1.20 eV for Cl and −1.06 eV for I), so, of the growths that its competing phases allow, the one that needs the least of those gases is taken, whether or not it is the best. These energies put the crystal 9 meV per atom above its competing phases, which is within the functional's error, so the chemical potentials are those at which those phases coexist.", "The following capture's numbers are only for information, and aren't settled, since the energy of one of its two charges isn't. At a charge of −1 the defect can capture a hole from the valence-band top, which frees 1.74 eV. The atoms then move, by 9.5 amu^½ Å in mass-weighted distance, and give 0.63 eV to phonons, so the emission peaks at 1.11 eV. Of that relaxation, 0.17 eV is the correction for the cell's size, mostly for the ions' polarisation beyond it. The motion and its forces are only those within the cell. By the forces that set off that motion, the phonons' mean energy is 22 meV, and so the Huang–Rhys factor is 29. That makes the band 0.28 eV wide at half its height in the cold, and 0.44 eV at 300 K. The two states' parabolas cross 0.49 eV up, which is the classical barrier to capture without light. Any error in HSE06's gap passes into these energies. This capture is at the level (0/−1), 1.74 eV above the valence-band top and 1.69 eV below the conduction-band bottom. That isn't among the levels above, since the state at a charge of 0 misses being stable by 0.16 eV where it comes nearest. In that state, with one unpaired electron and 52% of the atoms' spin on one I, it has 4 Cl at 2.33 to 2.60 Å, and one I atom has moved 1.4 Å away from it.", "These numbers aren't settled, and are only for information. With the Fermi level at the valence-band top, the formation energy came out at 1.64 eV at a charge of 0 and 3.38 eV at −1. Counted from the valence-band top, the runs put the level (+1/−1) at 1.89 eV.", "With the Fermi level less than 0.41 eV above the valence-band top its energy is below zero, so it would form until it had pushed the Fermi level back."]}, "run_times": {"this_property": ["Our DFT code, r²SCAN single point (16 atoms, 24 k-points): 13 s on 4 vCPUs (Intel Xeon).", "Our DFT code, r²SCAN single point (16 atoms, 90 k-points): 26 s on 16 vCPUs (Intel Xeon).", "Our DFT code, r²SCAN single point with band energies (16 atoms, 24 k-points, bands at 79 k-points): 21 s on 16 vCPUs (Intel Xeon).", "Our DFT code, r²SCAN single point with band energies, 2 runs (16 atoms): 25 s (48 k-points, bands at 4 k-points) and 28 s (24 k-points, bands at 15 k-points) on 4 vCPUs (Intel Xeon).", "Our DFT code, HSE06 single point with band energies (16 atoms, 24 k-points, bands at 3 k-points): 2.2 min on 16 vCPUs (Intel Xeon).", "Our DFT code, r²SCAN DFPT Γ-point phonons, permittivity and Born charges with their ground state (16 atoms, 40 k-points, 192-point k-mesh for the field's response in a reduced basis): 22 min on 16 vCPUs (Intel Xeon).", "pydefect, finite-size charge corrections, 7 runs: 2 to 3 s each on 4 vCPUs, summing to 18 s.", "Its runs, timed or not, include those on the perfect crystal, and any on an element, but not those behind its hull of competing phases."]}}